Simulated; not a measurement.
{"formula": "Ca10InNb5O24", "space_group": "P1", "property": "refractive index and optical absorption", "method": {"name": "r²SCAN by independent particles, moved to HSE06's gap, without excitons, local fields, phonons or spin–orbit coupling", "program": "dft", "known_error": "In our tests on 54 crystals with direct gaps over 1.2 eV, it missed the refractive index measured below the gap by 3% on average, while Abbe numbers were about a quarter too high, and absorption near the edge was often only half the measured."}, "notes": ["The onsets share the error of HSE06's gap. In our tests on 35 oxides of early transition metals to which it gave over 4 eV, HSE06's gap was always wider than the measured one, mostly an edge of absorption, by 1.0 eV on average.", "Coordinates of k are in the reciprocal axes of the conventional cell.", "The remaining notes are on the crystal's structure and ground state.", "In a wide-gap oxide of Ti, V, Nb, Ta, Mo or W, the gap in r²SCAN is typically 0 to 15% below the measured edge of absorption, by our tests."], "structure": {"cell": {"a": 7.986, "b": 7.989, "c": 9.715, "alpha": 113.33, "beta": 113.07, "gamma": 92.32}, "sites": [["Ca", "1a", 0, 0, 0], ["Ca", "1a", 0.001, 0.5019, 0.9838], ["Ca", "1a", 0.1093, 0.1564, 0.7453], ["Ca", "1a", 0.2041, 0.8047, 0.5066], ["Ca", "1a", 0.2153, 0.325, 0.4969], ["Ca", "1a", 0.3528, 0.9048, 0.2414], ["Ca", "1a", 0.5124, 0.5055, 0.0086], ["Ca", "1a", 0.5274, 0.0245, 0.0111], ["Ca", "1a", 0.6928, 0.2979, 0.4855], ["Ca", "1a", 0.7019, 0.8096, 0.4823], ["In", "1a", 0.8617, 0.4095, 0.2509], ["Nb", "1a", 0.0958, 0.6593, 0.749], ["Nb", "1a", 0.3489, 0.4034, 0.2427], ["Nb", "1a", 0.5994, 0.1683, 0.7416], ["Nb", "1a", 0.5992, 0.6711, 0.7466], ["Nb", "1a", 0.8723, 0.9126, 0.2522], ["O", "1a", 0.0196, 0.8404, 0.6611], ["O", "1a", 0.0429, 0.8143, 0.1582], ["O", "1a", 0.0644, 0.0529, 0.4722], ["O", "1a", 0.1558, 0.4959, 0.3168], ["O", "1a", 0.1642, 0.2626, 0.0203], ["O", "1a", 0.1952, 0.4714, 0.819], ["O", "1a", 0.2498, 0.8627, 0.9675], ["O", "1a", 0.3405, 0.6751, 0.6925], ["O", "1a", 0.3457, 0.2097, 0.3164], ["O", "1a", 0.4087, 0.6218, 0.215], ["O", "1a", 0.4071, 0.1305, 0.8084], ["O", "1a", 0.4603, 0.9693, 0.52], ["O", "1a", 0.5318, 0.3837, 0.701], ["O", "1a", 0.5544, 0.5704, 0.5122], ["O", "1a", 0.5746, 0.3303, 0.2074], ["O", "1a", 0.6591, 0.7441, 0.9825], ["O", "1a", 0.6592, 0.9856, 0.2958], ["O", "1a", 0.6844, 0.9256, 0.7987], ["O", "1a", 0.7618, 0.3401, 0.9886], ["O", "1a", 0.815, 0.1898, 0.698], ["O", "1a", 0.8277, 0.6887, 0.2863], ["O", "1a", 0.8783, 0.6338, 0.7925], ["O", "1a", 0.8803, 0.12, 0.1871], ["O", "1a", 0.9617, 0.4559, 0.5086]], "relaxed_in": "r²SCAN", "starting_structure": "a calculated one from the Materials Project"}, "values": {"refractive_index_at_long_wavelengths": 2.03, "electronic_permittivity": 4.12, "refractive_index_at_589_nm": 2.08, "refractive_index_at_589_nm_by_polarisation": {"at 54° from a": 2.06, "at 24° from b": 2.08, "at 30° from c": 2.09}, "birefringence_at_long_wavelengths": 0.026, "birefringence_at_589_nm": 0.028, "abbe_number": 30, "onset_of_direct_absorption_at_1_per_μm_eV": 4.87, "onset_above_band_gap_eV": 0.36, "onset_of_direct_absorption_at_10_per_μm_eV": 5.29, "direct_absorption_at_589_nm_per_μm": 0, "efficiency_of_an_ideal_solar_cell_0.5_μm_thick_by_direct_absorption_percent": 0.0}, "ground_state": {"method": "r²SCAN", "program": "dft", "energy_above_hull_meV_per_atom": 13, "magnetic_order": "none"}, "notes_on_the_results": {"notes": ["Every transition is moved up by 1.06 eV, which makes the least direct gap 4.63 eV, as in HSE06. The band gap in HSE06 is 4.51 eV, and without phonons nothing is absorbed between the two. The calculated cell is nearly 2 copies of a smaller one, whose bands it folds together, so the least direct gap here may be an indirect gap of that smaller cell.", "The transition across r²SCAN's least direct gap, at a point near k = (0.01, 0.1, −0.55) in this cell's folded zone, is forbidden or nearly so: its Kane energy 2|p|²/m is under 0.01 eV. The first transition at that point whose mean Kane energy is 1 eV or more lies 1.28 eV higher.", "Some polarisation reaches 1 per μm at 4.84 eV, and at 4.95 eV all of them do, a spread of 0.11 eV. The first polarisation lies at 28° from b and the last nearly perpendicular to the ab plane, 87° apart.", "Up to 12 eV, the mean ε₂, smoothed by 0.1 eV, has peaks of 6.5 at 6.4 eV and 5.0 at 9.8 eV."]}, "run_times": {"this_property": ["HSE06 single point with band energies (40 atoms, 12 k-points, bands at 8 k-points): 87 s on 16 vCPUs (AMD EPYC).", "r²SCAN single point with independent-particle optics (40 atoms, 36 k-points, 349 bands, k·p interpolation between the k-points): 2.0 min on 16 vCPUs (AMD EPYC).", "r²SCAN single point with independent-particle optics (40 atoms, 36 k-points, 1 k-point for the optics, 141 empty bands): 63 s on 16 vCPUs (AMD EPYC).", "Together these used 72 vCPU-minutes."]}}